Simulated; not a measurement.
{"formula": "Fr2ZrW3O12", "space_group": "C2", "property": "point defect", "of": {"defect": "Zr vacancy"}, "method": {"name": "HSE06 supercell at one k-point, with the atoms held where r²SCAN left them after a search in PBEsol, and corrected for its size", "program": "VASP 6.6.1, with our DFT code for the band gap and the permittivities, and pydefect 0.10.1 for the correction", "known_error": "This sort of defect wasn't checked systematically, but donors' levels deeper than 0.1 eV were 0.3 eV from measured ones on average, and anion vacancies' 0.5 eV."}, "notes": ["Charges from +4 to −4 were calculated, in a supercell of 72 atoms whose images lie 10.5 Å apart. There, at one mean-value k-point, away from Γ, VASP relaxed 77 defect structures with PBEsol, and then, with r²SCAN, the best at each charge that the defect held. A relaxation stops, often at its first step in the second functional, once it is predicted to gain under 4 meV more in the first or 8 meV in the second, and that gain is counted. One that runs out of steps may have up to 50 meV left. The size correction (after Kumagai and Oba) uses a static permittivity of 19 to 26 by axis.", "At a charge of −2 or above, the vacancy's holes can bond the anions around it in many ways. So further starting structures brought those anions together, or moved one towards the empty site. The most promising new structures, if any, were also relaxed in r²SCAN, and count where it finds them clearly lower. A still lower one isn't ruled out.", "Each charge's spin was chosen at a k-point that splits degenerate levels, and in PBEsol unless another came close there, so a higher one may be the true one. Only the nearest neighbours are listed, so longer bonds may be left out.", "The remaining notes are on the crystal's structure and ground state.", "Nearly all the compounds of Fr from which the hull is built are copies of like elements' compounds, so a missing competing phase is likelier than usual.", "In a wide-gap oxide of Ti, V, Nb, Ta, Mo or W, the gap in r²SCAN is typically 0 to 15% below the measured edge of absorption, by our tests."], "caution": "Some of these results are doubtful; see the notes after them.", "values": {"host_band_gap_eV": 4.39, "stable_charges": null, "transition_levels": [{"charges": "+4/+3", "above_valence_band_eV": 1.59, "below_conduction_band_eV": 2.8}, {"charges": "+3/+1", "above_valence_band_eV": 1.96, "below_conduction_band_eV": 2.43}, {"charges": "+1/0", "above_valence_band_eV": 1.98, "below_conduction_band_eV": 2.4}, {"charges": "0/-1", "above_valence_band_eV": 2.05, "below_conduction_band_eV": 2.34}, {"charges": "-1/-4", "above_valence_band_eV": null, "below_conduction_band_eV": null}]}, "structure": {"cell": {"a": 12.809, "b": 7.478, "c": 7.409, "beta": 124.93}, "sites": [["Fr", "4c", 0.1274, 0, 0.3775], ["Zr", "2a", 0, 0.5262, 0], ["W", "2b", 0, 0.4798, 0.5], ["W", "4c", 0.247, 0.735, 0.9796], ["O", "4c", 0.0617, 0.5257, 0.3288], ["O", "4c", 0.1214, 0.3238, 0.689], ["O", "4c", 0.1275, 0.6922, 0.6924], ["O", "4c", 0.1316, 0.3288, 0.0577], ["O", "4c", 0.1354, 0.718, 0.0659], ["O", "4c", 0.1901, 0.0125, 0.9399]], "relaxed_in": "r²SCAN", "starting_structure": "a guess, made by putting other elements into another crystal's structure, with its cell estimated from like compounds, by learned potentials and a fit to DFT's volumes"}, "ground_state": {"method": "r²SCAN", "program": "our DFT code", "energy_above_hull_meV_per_atom": 0, "magnetic_order": "none"}, "notes_on_the_results": {"notes": ["VASP then ran HSE06 on ten of the defect's structures and on the perfect cell, with the atoms held. Those are the states that were stable in r²SCAN or might become so, and the hybrid hasn't tested any other charge. The valence-band top is the perfect cell's highest level, moved by r²SCAN's step from its k-point to the true top, and the gap of 4.4 eV is HSE06's by our DFT code. These values leave out spin–orbit coupling, which narrows the ground state's gap by 0.05 eV.", "The study in r²SCAN has these doubts. The closed shell at a charge of −2 came out unstable beside a stable open one, from whose structure it wasn't started. So a lower form or spin of it may have been missed, and its energy and levels aren't settled. That charge may be the lowest in mid-gap, so the energy there isn't settled. With the Fermi level at the valence-band top, W on Zr's site and a distant vacancy of W together cost 0.9 eV less, so there this vacancy may turn into such a pair. The hybrid ran only on its structures, so a level beside a charge of −2 isn't settled here either.", "As the Fermi level rises through the gap, the defect's charge seems to go from +4 to +3, then +1, then 0, then −1, then −4. (+4/+3) lies 1.59 eV above the valence-band top and 2.80 eV below the conduction-band bottom. (+3/+1) lies 1.96 eV above the valence-band top and 2.43 eV below the conduction-band bottom. It takes more than one electron at once, but there the charge +2 lies 0.00 eV higher, so near that a negative U isn't shown. (+1/0) lies 1.98 eV above the valence-band top and 2.40 eV below the conduction-band bottom. (0/−1) lies 2.05 eV above the valence-band top and 2.34 eV below the conduction-band bottom. (−1/−4) isn't settled, and came out 2.08 eV above the valence-band top and 2.30 eV below the conduction-band bottom. It takes more than one electron at once (negative U), and there the charge −2 lies 0.24 eV higher and −3 lies 0.78 eV higher.", "Counting from the valence-band top, the study from r²SCAN's energies, in the same gap, has (+4/+3) at 1.60 eV; (+3/+1) at 1.87 eV; (+1/0) at 1.96 eV; (0/−1) at 1.99 eV; (−1/−4) at 2.05 eV. Not all of that study's levels are settled.", "At a charge of −4, its 6 nearest O (at first 2.09 Å away) move about 0.2 Å outwards. At a charge of −1, with one unpaired electron and 89% of the atoms' spin on two O, its 6 nearest O (at first 2.09 Å away) move by up to 0.3 Å outwards and 0.2 Å inwards, and two O have formed a bond of 1.33 Å. At a charge of 0, with two unpaired electrons and 93% of the atoms' spin on two O, one O atom nearby moves 2.0 Å, into the empty site, and then has 1 O at 1.23 Å. At a charge of +1, with one unpaired electron and 75% of the atoms' spin on two O, one O atom nearby moves 2.1 Å, into the empty site, and then has 2 O at 1.34 to 1.37 Å. At a charge of +3, with three unpaired electrons and 92% of the atoms' spin on four O, one O atom nearby moves 2.4 Å, into the empty site, and then has 1 O at 1.23 Å, and 4 atoms have between them formed 2 O–O bonds of 1.23 to 1.32 Å.", "At a charge of −1, HSE06 leaves a force of 1.7 eV/Å, net of any in the perfect cell, on an atom, so that state might gain up to some tenths of an eV by relaxing.", "The charge 0 is stable by only 0.03 eV, which is within this method's error, so it may not be stable at all. In such a compound of W, HSE06's gap may be too wide as well as too narrow, and the levels' depths err with it."]}, "run_times": {"this_property": ["Our DFT code, r²SCAN single point (18 atoms, 3×3×3 k-mesh): 34 s on 4 vCPUs (Intel Xeon).", "Our DFT code, HSE06 single point with band energies (18 atoms, 16 k-points, bands at 2 k-points): 1.7 min on 16 vCPUs (Intel Xeon).", "Our DFT code, r²SCAN single point with band energies (18 atoms, 4×4×4 k-mesh, bands at 4 k-points): 93 s on 4 vCPUs (Intel Xeon).", "Our DFT code, r²SCAN DFPT Γ-point phonons, permittivity and Born charges with their ground state (18 atoms, 3×3×3 k-mesh, 4×4×4 k-mesh for the field's response in a reduced basis): 8.2 min on 16 vCPUs (AMD EPYC).", "pydefect, finite-size charge corrections, 89 runs: 2 to 3 s each on 4 vCPUs, summing to 3.2 min.", "Its runs, timed or not, include those on the perfect crystal, and the semilocal search for the defect's structures."]}}